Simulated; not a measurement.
{"material": "amorphous SiO₂/largely crystalline HfO₂ with an oxide layer of 75% Rb and 25% U", "family": "dipole layers between amorphous silica and largely crystalline hafnia", "design": {"dopant": "Rb", "codopant": "U", "share": 25}, "added_cations_1e14_per_cm2": {"Rb": 5.44, "U": 1.81}, "method": "Learned potentials made this structure. NEP89 quenched the two films, and PET-MAD relaxed them, and then, with every mass set to 25 u, melted the middle of the stack at 5000 K, held it at 3200 K for 4.5 ps, cooled it to 1400 K in 9 ps and then to 100 K, and relaxed it. r²SCAN at 500 eV (PAW, Γ point, dipole correction) then relaxed it for up to 12 steps, towards 0.12 eV/Å. Atoms tagged 0 stayed where the potentials put them, and those tagged 2 moved as one body. The undoped stacks' and crystalline oxides' values were calculated beforehand in the DFT code, with the same PAW files. A threshold shift is the vacuum step of a blank, which is the same stack with a layer of HfO₂, less this stack's.", "check_against_measurements": "This method missed its check: for six elements, differences between mean shifts were 0.32 V off, where 0.25 was allowed and predicting no change gives 0.44. That supports a large change's direction, and not its size. The other quantities are unchecked. No measured shift was compared for Rb. No measured shift was compared for U.", "limits": "There is no silicon channel, gate metal or fixed charge, and the layer was put at the interface by hand. The potentials have no explicit long-range electrostatics. PET-MAD's energies favour large dipoles more than r²SCAN's do, so it probably exaggerates differences between layers. The slab's free faces can set its gap. The melt's height is fixed by an assumed volume for each oxide, which the added thickness mostly repeats.", "note": "This is one small glass. Its step scatters from glass to glass by 0.6 to 1.2 V, depending on the layer, so only the mean of many is a prediction. A state's shares are as the DFT code divides it among the atoms, and another division would give other shares.", "zero_of_the_shifts": "The blank only adds HfO₂ to HfO₂, which should shift nothing, yet its vacuum step lies 0.26 ± 0.05 V from that of the stack with no layer, for an unknown cause. So the zero of these shifts is unsure by about that much, and those from the blank were mostly more negative than the measured ones.", "threshold_shift_of_all_cells_V": {"mean": -1.321, "standard_error": 0.109, "cells": 113, "mean_from_the_stack_with_no_layer": -1.048}, "r2SCAN": {"vacuum_step_hafnia_less_silica_eV": 0.004, "slab_gap_eV": 2.02, "highest_filled_state_shares": {"Si": 0.0, "O": 0.94, "Hf": 0.04, "Rb": 0.0, "U": 0.02}, "lowest_empty_state_shares": {"Si": 0.0, "O": 0.13, "Hf": 0.01, "Rb": 0.0, "U": 0.86}, "threshold_shift_V": -1.531, "largest_force_left_eV_per_angstrom": 0.106, "dopants": {"Rb": {"effective_coordination_number": 6.22, "oxygen_bond_angstrom": 2.947, "share_of_its_oxygens_on_Si": 0.65, "share_of_its_oxygens_on_Hf": 0.35}, "U": {"effective_coordination_number": 5.14, "oxygen_bond_angstrom": 2.064, "share_of_its_oxygens_on_Si": 0.42, "share_of_its_oxygens_on_Hf": 0.5}}, "Si_O_Si_bridges": 44, "oxygens_on_one_Si": 8, "O_O_bonds": 0}, "structure_from_the_learned_potentials": {"cell_angstrom": [10.5, 10.5, 30.0], "elements": "Si Si O O Si O Si O Si Si O O O O O O Si O O Si O O Si O O O O O Si O O O O Si O O Si Si O O Si O Si Si O O Si Si O O O O O O Si O O O O O O O Si O O Si O Si Si O O Si O O O Hf Hf O Hf Hf O Hf Hf O O O O O O Hf O O O O O O O O O Hf Hf O O O Hf Hf O O O Hf O O O O Hf O Hf O O Hf Hf O Hf Hf Hf Hf O O O O O Hf O Hf O O O O O Hf O O O Hf O Rb O O O O O Rb Rb Rb Rb O Rb O U U O", "tags": "10101111000111100010000110110000000110011110001110101001110001100001000111221222111212212211122122212112111212222121112212112121112222112121112211111111111111111", "positions_angstrom": [[1.01, 5.826, 13.437], [3.743, 7.962, 6.33], [3.865, 8.213, 14.805], [6.683, 7.696, 8.225], [10.146, 8.556, 12.57], [1.258, 7.819, 9.666], [0.392, 0.458, 14.311], [2.719, 5.627, 9.392], [7.82, 4.75, 7.383], [2.595, 2.684, 7.659], [5.491, 1.182, 6.496], [2.843, 2.814, 12.153], [6.792, 8.392, 12.559], [6.905, 10.344, 14.288], [5.706, 9.626, 10.555], [7.615, 5.301, 8.901], [2.109, 6.927, 8.639], [10.08, 1.79, 8.495], [6.166, 6.896, 10.609], [6.416, 6.373, 9.109], [4.412, 10.348, 8.458], [3.906, 3.559, 7.978], [4.159, 0.345, 6.922], [9.481, 0.777, 14.988], [3.246, 9.168, 20.661], [9.396, 4.462, 7.219], [5.467, 2.857, 12.648], [4.389, 1.343, 10.738], [6.806, 7.455, 6.613], [1.114, 6.364, 7.507], [6.284, 1.548, 8.993], [2.072, 2.208, 9.095], [2.573, 7.153, 5.478], [4.028, 4.717, 9.099], [5.128, 5.672, 8.446], [0.773, 4.377, 12.571], [10.47, 8.8, 9.569], [6.64, 1.864, 7.427], [7.368, 5.939, 6.357], [2.624, 6.146, 13.357], [1.243, 2.833, 12.344], [0.36, 7.112, 12.61], [7.383, 8.838, 14.001], [9.496, 8.738, 6.685], [3.752, 9.564, 6.03], [1.523, 3.654, 6.986], [4.371, 2.797, 11.534], [0.717, 1.442, 9.598], [4.497, 4.041, 10.475], [0.493, 5.216, 5.29], [0.476, 9.898, 13.022], [6.892, 3.44, 7.15], [0.411, 5.67, 14.873], [9.544, 8.254, 8.246], [1.056, 6.641, 5.915], [9.659, 8.739, 10.991], [0.647, 10.307, 9.56], [0.444, 2.093, 11.078], [3.296, 7.754, 7.894], [2.926, 1.389, 6.769], [8.011, 1.134, 7.03], [0.952, 1.895, 13.657], [3.923, 7.076, 13.644], [10.473, 7.84, 5.732], [5.292, 7.533, 5.997], [9.605, 1.288, 7.001], [10.063, 10.273, 6.62], [5.229, 0.456, 9.703], [0.107, 3.94, 6.282], [7.954, 8.522, 6.143], [10.096, 2.412, 5.893], [5.687, 8.231, 11.43], [7.493, 2.69, 14.85], [0.91, 7.185, 18.814], [1.968, 4.047, 22.893], [8.687, 0.546, 24.275], [7.242, 2.127, 19.511], [4.686, 7.552, 22.7], [3.44, 0.548, 24.285], [6.101, 2.298, 23.174], [0.929, 4.266, 18.825], [1.618, 0.418, 17.41], [6.816, 9.359, 18.977], [9.938, 4.05, 22.689], [0.213, 9.279, 20.933], [9.937, 0.549, 22.693], [4.736, 2.301, 24.651], [5.838, 9.351, 20.959], [4.686, 0.552, 22.697], [0.854, 5.798, 23.175], [0.125, 0.646, 18.586], [6.69, 6.094, 17.279], [8.922, 2.593, 20.382], [9.935, 7.549, 22.69], [1.967, 7.55, 22.895], [8.281, 7.906, 19.336], [9.985, 2.301, 24.649], [7.545, 9.299, 24.699], [7.544, 5.794, 24.704], [10.13, 7.403, 20.305], [6.101, 9.298, 23.177], [0.764, 2.239, 21.085], [5.301, 1.838, 16.504], [2.294, 2.298, 24.71], [2.316, 5.672, 18.674], [10.014, 0.668, 20.485], [5.916, 5.83, 21.046], [2.295, 9.299, 24.709], [8.102, 0.206, 19.911], [3.439, 7.548, 24.286], [7.216, 0.548, 22.883], [4.686, 4.056, 22.699], [1.966, 0.548, 22.896], [2.329, 2.158, 16.945], [0.854, 2.298, 23.178], [3.39, 5.867, 20.355], [7.083, 5.987, 19.286], [5.665, 7.555, 19.151], [9.986, 9.294, 24.649], [8.69, 7.544, 24.276], [10.357, 4.041, 20.487], [7.543, 2.296, 24.698], [4.289, 0.36, 20.575], [4.414, 7.609, 20.699], [0.853, 9.297, 23.178], [4.036, 2.119, 18.005], [7.217, 4.048, 22.884], [3.498, 6.522, 17.192], [8.931, 5.495, 19.924], [0.696, 5.825, 21.118], [7.213, 7.546, 22.891], [3.439, 4.048, 24.286], [9.985, 5.795, 24.646], [8.689, 4.045, 24.274], [3.651, 2.25, 20.184], [5.96, 2.358, 21.128], [4.736, 5.799, 24.661], [8.968, 8.577, 13.685], [2.293, 5.799, 24.706], [4.694, 4.022, 20.471], [5.481, 8.999, 17.186], [3.822, 4.102, 18.504], [4.738, 9.301, 24.655], [6.099, 5.796, 23.182], [4.308, 7.835, 12.203], [9.659, 7.603, 16.465], [6.356, 4.024, 19.259], [5.025, 6.094, 14.35], [7.678, 10.213, 17.186], [3.211, 0.254, 18.518], [7.954, 2.375, 17.635], [7.316, 5.145, 13.202], [4.016, 0.32, 14.071], [7.906, 1.45, 12.192], [10.266, 3.529, 16.362], [5.665, 0.739, 19.047], [3.814, 3.757, 14.889], [1.39, 10.381, 15.46], [7.426, 1.236, 15.996], [5.232, 7.272, 16.342], [7.003, 7.824, 15.177]]}, "structure_after_r2SCAN": {"cell_angstrom": [10.5, 10.5, 30.0], "elements": "Si Si O O Si O Si O Si Si O O O O O O Si O O Si O O Si O O O O O Si O O O O Si O O Si Si O O Si O Si Si O O Si Si O O O O O O Si O O O O O O O Si O O Si O Si Si O O Si O O O Hf Hf O Hf Hf O Hf Hf O O O O O O Hf O O O O O O O O O Hf Hf O O O Hf Hf O O O Hf O O O O Hf O Hf O O Hf Hf O Hf Hf Hf Hf O O O O O Hf O Hf O O O O O Hf O O O Hf O Rb O O O O O Rb Rb Rb Rb O Rb O U U O", "tags": "10101111000111100010000110110000000110011110001110101001110001100001000111221222111212212211122122212112111212222121112212112121112222112121112211111111111111111", "positions_angstrom": [[1.079, 5.871, 13.343], [3.743, 7.962, 6.33], [3.919, 8.282, 14.802], [6.683, 7.696, 8.225], [10.27, 8.556, 12.436], [1.281, 7.848, 9.644], [0.602, 0.405, 14.132], [2.716, 5.623, 9.393], [7.82, 4.75, 7.383], [2.595, 2.684, 7.659], [5.491, 1.182, 6.496], [2.877, 2.882, 12.036], [6.889, 8.349, 12.481], [7.105, 10.459, 13.988], [5.749, 9.63, 10.53], [7.615, 5.301, 8.901], [2.109, 6.927, 8.639], [10.08, 1.79, 8.495], [6.127, 6.893, 10.588], [6.416, 6.373, 9.109], [4.412, 10.348, 8.458], [3.906, 3.559, 7.978], [4.159, 0.345, 6.922], [9.68, 0.653, 14.796], [3.706, 9.18, 20.383], [9.396, 4.462, 7.219], [5.481, 2.802, 12.621], [4.382, 1.335, 10.708], [6.806, 7.455, 6.613], [1.114, 6.364, 7.507], [6.284, 1.548, 8.993], [2.072, 2.208, 9.095], [2.573, 7.153, 5.478], [4.028, 4.717, 9.099], [5.128, 5.672, 8.446], [0.838, 4.402, 12.528], [10.491, 8.816, 9.528], [6.64, 1.864, 7.427], [7.368, 5.939, 6.357], [2.7, 6.182, 13.373], [1.3, 2.864, 12.281], [0.486, 7.115, 12.426], [7.539, 8.924, 13.839], [9.496, 8.738, 6.685], [3.752, 9.564, 6.03], [1.523, 3.654, 6.986], [4.412, 2.797, 11.489], [0.724, 1.446, 9.591], [4.57, 4.037, 10.438], [0.493, 5.216, 5.29], [0.658, 9.87, 12.83], [6.892, 3.44, 7.15], [0.367, 5.785, 14.732], [9.544, 8.254, 8.246], [1.056, 6.641, 5.915], [9.661, 8.748, 10.915], [0.671, 10.317, 9.52], [0.447, 2.124, 11.05], [3.296, 7.754, 7.894], [2.926, 1.389, 6.769], [8.011, 1.134, 7.03], [1.1, 1.888, 13.569], [3.988, 7.155, 13.64], [10.473, 7.84, 5.732], [5.292, 7.533, 5.997], [9.605, 1.288, 7.001], [10.063, 10.273, 6.62], [5.238, 0.445, 9.701], [0.107, 3.94, 6.282], [7.954, 8.522, 6.143], [10.096, 2.412, 5.893], [5.723, 8.236, 11.414], [7.906, 2.74, 14.539], [1.243, 7.32, 18.485], [2.488, 4.126, 22.533], [9.207, 0.625, 23.915], [7.664, 2.2, 19.166], [5.206, 7.631, 22.34], [3.96, 0.627, 23.925], [6.621, 2.377, 22.814], [1.268, 4.311, 18.486], [2.066, 0.33, 17.162], [7.255, 9.464, 18.651], [10.458, 4.129, 22.329], [0.644, 9.36, 20.573], [10.457, 0.628, 22.333], [5.256, 2.381, 24.291], [6.299, 9.398, 20.6], [5.206, 0.631, 22.337], [1.374, 5.877, 22.815], [0.561, 0.696, 18.246], [6.983, 6.086, 16.922], [9.344, 2.648, 20.045], [10.455, 7.628, 22.33], [2.487, 7.629, 22.535], [8.694, 7.97, 18.98], [10.505, 2.38, 24.289], [8.065, 9.378, 24.339], [8.064, 5.873, 24.344], [10.51, 7.493, 19.997], [6.621, 9.377, 22.817], [1.214, 2.317, 20.72], [5.663, 1.962, 16.243], [2.814, 2.378, 24.35], [2.592, 5.757, 18.61], [10.45, 0.748, 20.154], [6.431, 5.94, 20.674], [2.815, 9.378, 24.349], [8.541, 0.277, 19.569], [3.959, 7.628, 23.927], [7.736, 0.627, 22.523], [5.206, 4.135, 22.339], [2.486, 0.628, 22.537], [2.74, 2.06, 16.614], [1.374, 2.377, 22.818], [3.882, 5.915, 20.156], [7.515, 6.039, 18.906], [6.093, 7.62, 18.711], [10.506, 9.374, 24.289], [9.21, 7.624, 23.916], [10.74, 4.093, 20.172], [8.063, 2.375, 24.338], [4.722, 0.398, 20.266], [4.91, 7.662, 20.356], [1.373, 9.377, 22.818], [4.39, 2.192, 17.755], [7.737, 4.127, 22.524], [3.783, 6.635, 17.17], [9.338, 5.574, 19.639], [1.226, 5.891, 20.685], [7.733, 7.625, 22.531], [3.959, 4.127, 23.926], [10.505, 5.875, 24.286], [9.209, 4.125, 23.914], [4.125, 2.316, 19.945], [6.465, 2.474, 20.79], [5.256, 5.878, 24.301], [9.11, 8.575, 13.551], [2.813, 5.878, 24.346], [5.137, 4.1, 20.153], [5.652, 9.2, 16.921], [4.115, 4.151, 18.257], [5.258, 9.38, 24.295], [6.619, 5.875, 22.822], [4.332, 7.927, 12.194], [10.042, 7.964, 16.247], [6.748, 4.089, 18.876], [5.173, 6.233, 14.274], [8.02, 10.234, 16.883], [3.614, 0.325, 18.348], [8.37, 2.435, 17.282], [7.871, 5.416, 13.926], [4.249, 0.386, 13.962], [7.92, 1.746, 11.914], [10.695, 3.459, 16.128], [6.088, 0.821, 18.74], [4.062, 3.858, 14.758], [1.623, 10.313, 15.237], [7.726, 1.298, 15.706], [5.462, 7.401, 16.264], [7.187, 7.994, 15.088]]}, "run_times": ["melt and quench of 2 cells with the learned potential PET-MAD, 64 runs (161 atoms): 2,244 to 7,553 s each on 4 vCPUs (AMD EPYC, Intel Xeon).", "r²SCAN relaxation, 122 runs (161 atoms): 326 to 2,683 s each on 16 vCPUs (AMD EPYC, Intel Xeon).", "HSE06 single point, 2 runs (161 atoms): 611 to 837 s each on 16 vCPUs (AMD EPYC)."]}